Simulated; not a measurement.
{"formula": "Cs3LiCe2Se6", "space_group": "C2/m", "property": "effective masses", "method": {"name": "r²SCAN+rVV10 without spin–orbit coupling or phonons, as the bare bands' conductivity masses, averaged over each edge's carriers at 300 K", "program": "The DFT code and BoltzTraP2 26.3.1"}, "notes": ["A carrier's mass is the harmonic mean over directions.", "The distance to the next band is the least at one k-point, among the states within 0.1 eV of the edge.", "A density-of-states mass gives the effective density of states at 300 K, and can lie under the conductivity mass where a band isn't parabolic.", "Values are capped at 50 mₑ. A heavier mass is only rough, and the interpolation's noise can make it far too light.", "Coordinates of k are in the reciprocal axes of the conventional cell.", "The remaining notes are on the crystal's structure and ground state.", "r²SCAN leaves the 4f electron of trivalent Ce at the Fermi level, which can make an insulator a metal. A partly filled 4f shell has several states in r²SCAN, and a calculation can end in one that is up to 0.1 eV per atom above the lowest.", "The gap in r²SCAN+rVV10 is typically 20 to 30% too narrow, by our tests."], "caution": "Some of these results are doubtful; see the notes after them.", "structure": {"cell": {"a": 7.392, "b": 12.838, "c": 8.593, "beta": 106.42}, "sites": [["Cs", "2a", 0, 0, 0], ["Cs", "4g", 0, 0.342, 0], ["Li", "2d", 0, 0.5, 0.5], ["Ce", "4h", 0, 0.1671, 0.5], ["Se", "4i", 0.2169, 0, 0.6809], ["Se", "8j", 0.2361, 0.3259, 0.6879]], "relaxed_in": "r²SCAN+rVV10", "starting_structure": "a calculated one from the Alexandria database"}, "values": {"electron_mass_mₑ": "over 50", "electron_masses_by_direction_mₑ": {"along a": "over 50", "along b": "over 50", "normal to the ab plane": "over 50"}, "electron_density_of_states_mass_mₑ": 27, "effective_density_of_conduction_states_at_300_K_per_cm3": 3.4e+21, "conduction_bottom_at": "zone-boundary point k = (0, 0, 0.5)", "distance_to_the_next_conduction_band_eV": 0.0, "hole_mass_mₑ": 2.6, "hole_masses_by_direction_mₑ": {"at 11° from a": 2.1, "along b": 2.3, "at 11° from the normal to the ab plane": 4.4}, "hole_density_of_states_mass_mₑ": 7.6, "effective_density_of_valence_states_at_300_K_per_cm3": 5.3e+20, "valence_top_at": "near k = (0.39, 0.39, −0.2)", "distance_to_the_next_valence_band_eV": 0.0}, "ground_state": {"method": "r²SCAN+rVV10", "program": "dft", "energy_above_hull_meV_per_atom": 46, "magnetic_order": "none"}, "notes_on_the_results": {"notes": ["Electrons, whose edge lies at the zone-boundary point k = (0, 0, 0.5): 110 mₑ along a, 110 along b and 2500 normal to the ab plane, with a harmonic mean of 160. Their density-of-states mass, with all bands and valleys, is 26.6 mₑ. At the edge's own wavevector, the next band lies 0.05 eV higher. Among the states within 0.1 eV of the edge, that vertical distance falls to zero.", "HSE06 puts the conduction bottom at Γ, so the electrons' masses may differ from these.", "The conduction band may be cerium's 4f, which r²SCAN misplaces.", "The remaining notes are on the crystal's structure and ground state.", "Its Ce comes out tetravalent, with no moment, which is doubtful in a compound without N, O, F or Cl: in our tests Ce was trivalent in all 30 such compounds that had a gap and a measured structure, though most of their formulas ask for that. So the real crystal, if it exists, may have moments on Ce, and then a narrower gap or none, whatever the method's usual error."], "on_the_method": {"known_error": "We have no test on bands as narrow as its electrons', whose masses depend strongly on the functional, and whose real carriers often hop as small polarons."}}, "run_times": {"this_property": ["r²SCAN+rVV10 single point with band energies, 5 runs (12 atoms, 3×3×3 k-mesh): from 11 s (bands at 264 k-points) to 37 s (bands at 320 k-points) on 16 vCPUs, summing to 2.1 min.", "r²SCAN+rVV10 single point with band energies (12 atoms, 3×3×3 k-mesh, bands at 1 k-point): 26 s on 4 vCPUs (Intel Xeon).", "BoltzTraP2, band interpolation and Boltzmann transport (12 atoms, 22 bands, 566 irreducible k-points): 8 s on 4 vCPUs (AMD EPYC).", "Together these used 35 vCPU-minutes."]}}